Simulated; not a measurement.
{"formula": "C10H12F8", "space_group": "P2_1/c", "property": "electric field gradients and quadrupole couplings", "method": {"name": "r²SCAN+rVV10", "program": "dft", "known_error": "In our tests on 74 crystals, 83 quadrupole couplings of various elements lay typically 10% from the measured ones, and within 25% four times in five, though small ones can be far off."}, "notes": ["The gradients are for atoms at rest. Vzz is the tensor's principal value of largest size. A coupling is the size of eQVzz/h, for the isotope's tabulated quadrupole moment Q (Stone, IAEA, INDC(NDS)-0833, 2021). A site's number counts its element's sites in the structure's order.", "Our tests had no ²H. Where water or a CH₃, NH₃ or NH₄ group turns, a measured coupling is an average, and can be far smaller.", "The remaining notes are on the crystal's structure and ground state.", "In a crystal of molecules, the gap in r²SCAN+rVV10 was typically 35 to 45% narrower than by G₀W₀ in our tests."], "caution": "Some of these results are doubtful; see the notes after them.", "values": {"sites": {"C1": {"Vzz_1e21_V_per_m2": -4.56, "asymmetry": 0.02}, "C2": {"Vzz_1e21_V_per_m2": 1.03, "asymmetry": 0.39}, "C3": {"Vzz_1e21_V_per_m2": 1.1, "asymmetry": 0.72}, "C4": {"Vzz_1e21_V_per_m2": 5.67, "asymmetry": 0.24}, "C5": {"Vzz_1e21_V_per_m2": 1.07, "asymmetry": 0.93}, "H1": {"Vzz_1e21_V_per_m2": 2.7, "asymmetry": 0.03, "Vzz_axis": "towards a neighbouring C", "isotope": "2H", "quadrupole_coupling_size_MHz": 0.187, "highest_NQR_line_MHz": 0.141}, "H2": {"Vzz_1e21_V_per_m2": 2.73, "asymmetry": 0.03, "Vzz_axis": "towards a neighbouring C", "isotope": "2H", "quadrupole_coupling_size_MHz": 0.188, "highest_NQR_line_MHz": 0.143}, "H3": {"Vzz_1e21_V_per_m2": 2.66, "asymmetry": 0.07, "Vzz_axis": "towards a neighbouring C", "isotope": "2H", "quadrupole_coupling_size_MHz": 0.184, "highest_NQR_line_MHz": 0.141}, "H4": {"Vzz_1e21_V_per_m2": 2.73, "asymmetry": 0.03, "Vzz_axis": "towards a neighbouring C", "isotope": "2H", "quadrupole_coupling_size_MHz": 0.188, "highest_NQR_line_MHz": 0.143}, "H5": {"Vzz_1e21_V_per_m2": 2.71, "asymmetry": 0.09, "Vzz_axis": "towards a neighbouring C", "isotope": "2H", "quadrupole_coupling_size_MHz": 0.187, "highest_NQR_line_MHz": 0.145}, "H6": {"Vzz_1e21_V_per_m2": 2.79, "asymmetry": 0.04, "Vzz_axis": "towards a neighbouring C", "isotope": "2H", "quadrupole_coupling_size_MHz": 0.193, "highest_NQR_line_MHz": 0.146}, "F1": {"Vzz_1e21_V_per_m2": 27.1, "asymmetry": 0.06}, "F2": {"Vzz_1e21_V_per_m2": 27.1, "asymmetry": 0.03}, "F3": {"Vzz_1e21_V_per_m2": 26.9, "asymmetry": 0.04}, "F4": {"Vzz_1e21_V_per_m2": 28.5, "asymmetry": 0.03}}}, "structure": {"cell": {"a": 6.604, "b": 10.514, "c": 8.762, "beta": 123.44}, "sites": [["C", "4e", 0.0298, 0.1034, 0.2248], ["C", "4e", 0.2943, 0.0901, 0.3822], ["C", "4e", 0.3039, 0.008, 0.5319], ["C", "4e", 0.3927, 0.2221, 0.4607], ["C", "4e", 0.4378, 0.026, 0.3128], ["H", "4e", 0.1997, 0.579, 0.9689], ["H", "4e", 0.2164, 0.0581, 0.5897], ["H", "4e", 0.2635, 0.2241, 0.9757], ["H", "4e", 0.3404, 0.5588, 0.7351], ["H", "4e", 0.4365, 0.7149, 0.9069], ["H", "4e", 0.4471, 0.0888, 0.2178], ["F", "4e", 0.0009, 0.178, 0.0888], ["F", "4e", 0.0744, 0.0094, 0.8515], ["F", "4e", 0.106, 0.6562, 0.2195], ["F", "4e", 0.4388, 0.2077, 0.8472]], "relaxed_in": "r²SCAN+rVV10", "starting_structure": "a measured one from the Crystallography Open Database"}, "ground_state": {"method": "r²SCAN+rVV10", "program": "dft", "energy_above_hull_meV_per_atom": 176, "magnetic_order": "none"}, "notes_on_the_results": {"notes": ["Where the asymmetry is near 1, Vzz's sign and axis say little.", "The remaining notes are on the crystal's structure and ground state.", "Its volume ends 10% smaller than in the measured structure from which it began. The calculation leaves out thermal and zero-point expansion."]}, "run_times": {"this_property": ["r²SCAN+rVV10 single point with electric field gradients (60 atoms, 90 k-points): 17 s on 16 vCPUs (AMD EPYC)."]}}